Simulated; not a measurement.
{"film": "amorphous Ga–Zn oxide (Ga:Zn = 5:1)", "defect": "one N in place of an O", "series": "N atoms in place of O in amorphous Ga–Zn oxide (Ga:Zn = 5:1), from site to site", "method": "Plane-wave PAW DFT in our DFT code, at the one k-point (¼, ¼, ¼) and at the film's own fixed lattice. r²SCAN found the structures, with the middle of a smooth cutoff at 330 eV in the searches and then at 540 eV. HSE06, DD-PBE0 and HISS are single points at those structures, at 510 eV. DD-PBE0 has 1/ε∞ = 0.309 of exact exchange, by the film's calculated ε∞, and HISS is a double range-separated hybrid. An even number of electrons was relaxed without spin, and then tested for a lower magnetic state in r²SCAN, but not in the hybrids. \"HSE06, relaxed\" is no single point, but has each structure converged again in HSE06. At each charge DFT relaxed starting structures about the site. Where a first round of those gave a form of the wanted sort, with an even number of electrons, a learned potential proposed more. The lowest form of that sort was taken, which needn't be the lowest in the cell. Where hops were searched, it then settled, step by step, into any lower minimum that it reaches with its charge kept, either over less than 0.2 eV or, if that minimum is no hop away, by a way no higher than its lowest hop. The film wasn't annealed about it. At −1 it's the ion N³⁻ at the chosen O's site, or within 2.5 Å of it. At 0 that N has one hole, and at +1 it's bonded to a neighbouring O, wherever the two then lie. A lone N with two holes, or one that is bonded to several O, wasn't searched. A single hole counts as trapped if two atoms have at least 0.45 of its spin in r²SCAN, by Hirshfeld's moments. r²SCAN tends to spread a hole, and to distort the film too little about it. It may find none where a hybrid would, and the hybrids' single points may bind one too weakly. That, or a missed form, would make the correlation energy U too low. A formation energy has the Fermi level at the same method's conduction edge, counts N from ½N₂ and O from ½O₂ at rest, and has Kumagai and Oba's correction for a charge's images. A level (q/q′) is the Fermi level at which those charges' lowest forms tie. Unless they say otherwise, levels are counted from the same method's conduction edge in the perfect cell, with its atoms at rest, so a positive one is in the band. The valence edge is that cell's highest filled level, and a level under it means that the holes would rather be in the band. Two charges' forms may lie at different places, and what is calculated from both then includes the energy of that move. The edges are from a 2×2×2 mesh through Γ. Electrons that spread over more than a quarter of the atoms are the band's, and give no value. Atoms' charges and spins, lengths and harmonic wavenumbers are r²SCAN's, the last with all but the defect's own atoms held. A free energy adds the ideal gases, those atoms' modes and an O₂'s spin states, less the chosen O's three modes for each O of the film that those atoms include or replace, and no other change in the film's vibrations or edges. To see whether the glass itself had relaxed, each of r²SCAN's forms was undone and relaxed, which can miss a gain. A form one hop away wasn't, and may include one. It's the end of a hop that was recorded, and others may end lower. In, Ga and Zn count as bonded to O, F or N within 2.65, 2.35 and 2.5 Å, and to Cl within 0.35 more. Two anions are bonded within 2.1 Å, or 2.3 with Cl. A metal's count of O leaves out an added O₂. Its bond to O is broken or made if it passes that length by 0.15 Å on both sides. Coordinates are in Å from the middle of the defect's anions, or from the O that has most of a lone hole, as are a form's distances to the chosen site and to other forms. The film's change leaves out any atom that is added or taken out, with its bonds.", "film's_making": "The film is modelled by 8 cubic, periodic and stoichiometric cells of 174 atoms, with no surface and no hydrogen of their own. A learned potential cooled each from a melt, at 10 K/ps from 1,900 to 700 K, at no pressure. r²SCAN relaxed the cells to zero pressure, though a cube keeps a shear stress of about 1 GPa, and aged them: it put a vacancy (neutral, and +2) or a proton at each O, or a hydride beside each metal atom, relaxed, undid that and relaxed again, and kept any form that was over 0.04 eV lower with no O–O or metal–metal bond. A wider search can still find lower ones. A sputtered or ALD film isn't made so, and its structure may differ.", "known_errors": "At 30 sites of ten such defects in three compositions, r²SCAN's search was repeated with up to twice the starts and other random shakes. Of their 55 forms, 51 kept their energy within 0.05 eV. The other four differed by 0.3 to 0.5 eV (20 to 35% of r²SCAN's mean gap), two each way, so a search can miss a lower form. In cells four times as large, relaxed again in r²SCAN at the lower cutoff and with no new search, 55 formation energies moved by 0.13 eV, and 39 levels by 0.12 (root mean squares; both about 9% of that gap). Those of charged added O, of two holes and of two trapped electrons moved by up to 0.5. At the same structures, 16 r²SCAN levels differed in VASP by 0.04 eV, and 47 formation energies by 0.08 (root mean squares; 3 and 6% of that gap). From each method's conduction edge, 27 two-electron levels of added O, and of N, F or Cl in an O's place, lay on average 0.60 eV higher in r²SCAN than in the RPA with G₀W₀'s edge, and 0.42 higher in HSE06 (20 and 14% of G₀W₀'s gap). DD-PBE0's and HISS's differed from the RPA's by 2 and 4% of it (root mean squares).", "lab_check": "No energy or level of this defect in an amorphous film was compared with a measurement, so those and their trends with composition are unchecked. In crystals, the enthalpies of making Zn₃N₂, GaN and InN from their metals' oxides and N₂, with O₂ given off, were compared with measured ones, at 298 K and with r²SCAN's harmonic modes. HSE06's were 8% too low (0.39 eV for each N; a root mean square), which misses our bar of 0.2 eV, DD-PBE0's 8%, r²SCAN's 6% and HISS's 3%. HSE06's changes between metals were off by 22% of the measured changes, within our bar of 50%. In crystalline ZnO, the (0/−1) level's depth under the conduction edge was compared with a measured optical threshold. HSE06's was 45% too shallow (0.95 eV), which misses our bar of 0.3 eV, r²SCAN's 72%, DD-PBE0's 30% and HISS's 27%, though a threshold can overstate a level's depth. There HSE06 puts most of the neutral form's hole on N, as is observed. The level's change between oxides is unchecked. HSE06's gap of amorphous InGaZnO₄ is 21% under measured ones, and DD-PBE0's and HISS's are 8 to 9% over.", "cell": {"atoms": "Ga60 Zn12 O102", "side_Å": 12.78, "film's_density_g/cm³": 5.2}, "site": "cell 4, site 169 (Ga3), an O that was chosen at random, apart from its cell's others", "that_O_in_the_perfect_film": {"its_metals_(and_how_many_O_each_has)": "Ga at 1.86 Å (4 O), Ga at 1.89 Å (4 O), Ga at 1.98 Å (5 O)", "Bader_charge_e": -1.32, "electron's_potential_energy_over_the_mean_at_O_eV": -0.33, "atoms_within_3.5_Å_of_it_xyz": "O 0.00 0.00 0.00; Ga 1.28 0.75 -1.12; Ga -1.54 0.91 0.60; Ga -0.63 -1.76 0.66; O -2.33 -0.79 0.70; O 2.78 0.48 -0.14; O -0.41 -1.26 2.54; O 1.06 2.60 -1.18; Ga 2.48 1.05 1.58; O -1.09 -2.79 -0.97; O -2.53 1.79 -0.62; O 1.02 0.64 -2.93; O -1.49 1.64 2.31; O 1.11 1.53 2.64; Ga -0.11 0.40 3.36"}, "cell's_gap_eV": {"r²SCAN": 2.16, "HSE06": 3.33, "DD-PBE0": 4.65, "HISS": 4.38, "HSE06, relaxed": 3.34}, "calculated_static_permittivity_in_the_correction": 11.0, "charges": [{"charge": "+1", "starting_structures": "33, of which 1 shared their charge with a band, or had no bond to hold it", "it_is": "N bonded to an O", "bonds": ["O–N at 1.504 Å"], "its_anions": [{"atom": "O", "its_metals_(and_how_many_O_each_has)": "Ga at 2.00 Å (5 O), Ga at 2.13 Å (5 O)", "Bader_charge_e": -0.9}, {"atom": "N", "its_metals_(and_how_many_O_each_has)": "Ga at 1.94 Å (3 O), Ga at 1.94 Å (3 O), Ga at 1.95 Å (3 O)", "Bader_charge_e": -0.94}], "from_the_chosen_site_Å": 0.8, "film's_change": {"furthest_move": "O by 2.06 Å", "move_over_0.5_Å": "4 O and 1 Ga", "bonds_broken": "4 Ga–O and 2 Zn–O", "bonds_made": "2 Ga–O and 1 Zn–O"}, "atoms_within_3.5_Å_xyz": "O 0.32 0.01 0.68; N -0.32 -0.01 -0.68; Ga -1.03 -1.79 -0.39; Ga -1.93 0.92 -0.11; Ga 1.00 0.70 -1.91; Ga 2.02 1.06 0.76; O -2.48 -0.85 0.34; O 2.49 0.35 -0.94; Ga -0.34 0.80 2.54; O -1.63 1.79 1.50; O 1.21 1.74 2.30; O 0.80 2.56 -1.74; O 2.93 -0.47 1.43; O -0.15 -3.29 0.26; O 0.48 -0.75 3.30", "its_own_atoms'_wavenumbers_cm⁻¹": [849, 785, 556, 433, 338, 260], "formation_energy_eV": {"r²SCAN": 6.18, "HSE06": 6.37, "DD-PBE0": 6.99, "HISS": 7.03, "HSE06, relaxed": 6.37}, "of_which_the_images'_correction_in_r²SCAN_eV": 0.14, "to_add_for_a_free_energy_eV": {"against": "1 bar of N₂ and 0.2 bar of O₂", "100 °C": -0.04}}, {"charge": "0", "starting_structures": "8, of which 1 shared their charge with a band, or had no bond to hold it", "its_anions": [{"atom": "N", "its_metals_(and_how_many_O_each_has)": "Ga at 1.91 Å (3 O), Ga at 1.94 Å (3 O), Ga at 2.00 Å (4 O)", "Bader_charge_e": -1.16, "spin": 0.8}], "atoms_with_at_least_0.1_of_the_hole's_spin": [{"atom": "N", "its_metals_(and_how_many_O_each_has)": "Ga at 1.91 Å (3 O), Ga at 1.94 Å (3 O), Ga at 2.00 Å (4 O)", "Bader_charge_e": -1.16, "spin": 0.8, "is_the_defect's_own_atom": true}], "from_the_chosen_site_Å": 0.05, "film's_change": {"furthest_move": "O by 0.07 Å"}, "atoms_within_3.5_Å_xyz": "N 0.00 0.00 0.00; Ga 1.31 0.80 -1.13; Ga -1.55 0.96 0.68; Ga -0.65 -1.75 0.71; O -2.36 -0.75 0.73; O 2.80 0.54 -0.11; O -0.44 -1.23 2.59; O 1.10 2.65 -1.19; O -1.15 -2.80 -0.92; Ga 2.49 1.09 1.62; O 1.03 0.70 -2.93; O -2.56 1.83 -0.55; O 1.07 1.55 2.63; O -1.53 1.68 2.38; Ga -0.12 0.43 3.41", "formation_energy_eV": {"r²SCAN": 4.37, "HSE06": 4.45, "DD-PBE0": 4.44, "HISS": 4.49, "HSE06, relaxed": 4.45}}, {"charge": "−1", "starting_structures": "21", "it_is": "a nitride ion", "its_anions": [{"atom": "N", "its_metals_(and_how_many_O_each_has)": "Ga at 1.89 Å (3 O), Ga at 1.90 Å (3 O), Ga at 1.99 Å (4 O), Ga at 2.18 Å (4 O)", "Bader_charge_e": -1.62}], "from_the_chosen_site_Å": 0.45, "film's_change": {"furthest_move": "Ga by 0.50 Å"}, "atoms_within_3.5_Å_xyz": "N 0.00 0.00 0.00; Ga 1.03 0.56 -1.49; Ga -1.69 0.81 0.34; Ga -0.76 -1.79 0.41; Ga 1.74 0.75 1.09; O 2.62 0.35 -0.57; O -2.55 -0.90 0.39; O -0.77 -1.45 2.36; O 0.79 1.31 2.56; O 0.84 2.44 -1.56; O -1.86 1.52 2.08; O 2.60 -0.85 1.71; Ga -0.45 0.19 3.19; O -2.78 1.66 -0.85; O 0.70 0.48 -3.28; O -1.31 -2.89 -1.28", "its_own_atoms'_wavenumbers_cm⁻¹": [766, 545, 417], "highest_filled_Kohn–Sham_level,_where_it's_over_the_valence_edge_and_lies_at_the_defect,_from_the_conduction_edge_eV": {"HSE06": -2.93, "DD-PBE0": -4.18, "HISS": -3.81, "HSE06, relaxed": -2.94}, "formation_energy_eV": {"r²SCAN": 3.1, "HSE06": 2.83, "DD-PBE0": 2.34, "HISS": 2.65, "HSE06, relaxed": 2.81}, "of_which_the_images'_correction_in_r²SCAN_eV": 0.14, "to_add_for_a_free_energy_eV": {"against": "1 bar of N₂ and 0.2 bar of O₂", "100 °C": -0.05}}], "between_the_charges'_forms_in_r²SCAN_Å": {"+1 and 0": 0.8, "+1 and −1": 0.4, "0 and −1": 0.5}, "levels_from_the_conduction_edge_eV": {"(+1/−1)": {"r²SCAN": -1.54, "HSE06": -1.77, "DD-PBE0": -2.32, "HISS": -2.19, "HSE06, relaxed": -1.78}, "(+1/0)": {"r²SCAN": -1.81, "HSE06": -1.92, "DD-PBE0": -2.55, "HISS": -2.54, "HSE06, relaxed": -1.92}, "(0/−1)": {"r²SCAN": -1.27, "HSE06": -1.62, "DD-PBE0": -2.1, "HISS": -1.83, "HSE06, relaxed": -1.64}}, "those_levels_over_the_valence_edge_eV": {"(+1/−1)": {"r²SCAN": 0.62, "HSE06": 1.56, "DD-PBE0": 2.32, "HISS": 2.2, "HSE06, relaxed": 1.56}, "(+1/0)": {"r²SCAN": 0.35, "HSE06": 1.41, "DD-PBE0": 2.1, "HISS": 1.84, "HSE06, relaxed": 1.42}, "(0/−1)": {"r²SCAN": 0.89, "HSE06": 1.71, "DD-PBE0": 2.55, "HISS": 2.55, "HSE06, relaxed": 1.7}}, "correlation_energy_U,_the_second_electron's_level_less_the_first's_eV": {"r²SCAN": 0.53, "HSE06": 0.3, "DD-PBE0": 0.45, "HISS": 0.71, "HSE06, relaxed": 0.28}, "stablest_of_these_charges_at_the_conduction_edge,_before_any_hop": {"r²SCAN": "−1", "HSE06": "−1", "DD-PBE0": "−1", "HISS": "−1", "HSE06, relaxed": "−1"}, "those_methods_agree_on_it": true, "note_on_the_runs": "A run of rough relaxations has up to four, with the time of all and the steps of the longest.", "run_times": ["rough r²SCAN relaxations of a search, in our DFT code, 32 runs (174 atoms): 112 to 3,159 s each on 4 vCPUs (AMD EPYC, Intel Xeon).", "relaxations with a learned potential, and not DFT, 2 runs (174 atoms): 8 to 10 s each on one shared H100.", "r²SCAN relaxation and single point, in our DFT code, 4 runs (174 atoms): 188 to 564 s each on 8 vCPUs (AMD EPYC, Intel Xeon).", "single points in HSE06, DD-PBE0, HISS, with the search for lower states, in our DFT code, 3 runs (174 atoms): 39 to 93 s each on one H100.", "HSE06 relaxation and single point, in our DFT code, 3 runs (174 atoms): 22 to 47 s each on one H100.", "r²SCAN force constants by finite differences, in our DFT code, 3 runs (174 atoms): 236 to 1,244 s each on 8 vCPUs (AMD EPYC, Intel Xeon).", "the molecule N₂ in each method, with its modes, in our DFT code (2 atoms): 217 s on 8 vCPUs (AMD EPYC).", "the molecule O₂ in each method, in our DFT code (2 atoms): 44 s on one H200.", "rough r²SCAN relaxations of a search, in our DFT code (174 atoms): 8 s on one H200.", "r²SCAN relaxation and single point, in our DFT code (174 atoms): 11 s on one H200.", "single points in HSE06, DD-PBE0, HISS, with the search for lower states, in our DFT code (174 atoms): 35 s on one H200.", "HSE06 relaxation and single point, in our DFT code (174 atoms): 18 s on one H200.", "single points in r²SCAN, HSE06, DD-PBE0, HISS, with the search for lower states, in our DFT code (174 atoms): 113 s on one H200.", "single points in HSE06, with the search for lower states, in our DFT code (174 atoms): 34 s on one H200."]}